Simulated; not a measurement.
{"formula": "NiV2S4", "space_group": "C2/m", "property": "relaxed structure and formation energy", "method": {"name": "r²SCAN", "program": "dft", "known_error": "On magnetic metals in our tests, it missed measured formation enthalpies by 0.08 eV per atom and volumes by 2% on average. Its competing phases and elements may have used any of our builds. Put on one zero, their energies agreed within 0.13 meV per atom in nine of ten, but about one magnetic run in fifty ended in another state."}, "notes": ["A learned potential took the relaxation's first steps, and DFT finished it. No distortion of lower symmetry was looked for, except any that an order of spins or orbitals brings, so the crystal may be unstable against one.", "The hull is built from a list of measured and predicted phases of these elements, in the same method. Most of those were relaxed by a learned potential and then loosely by DFT, which in a few left the potential's cell as it was.", "In our tests the cohesive energies of 22 transition metals missed by 0.4 eV per atom on average, and a compound carries its elements' errors in proportion.", "The states at the Fermi level are averaged over about 0.1 eV.", "A label such as S1 counts that element's sites, in the structure's order.", "The formation energy is relative to ferromagnetic fcc Ni, bcc V and orthorhombic S₈.", "Our list of phases has no other structure of this formula, so none was compared.", "Without a U, r²SCAN can turn an insulating sulfide or selenide with moments into a metal, as r²SCAN did GaV₄S₈ in our tests, though most such metals had no gap in HSE06 either.", "r²SCAN can give a metal moments that are too large, or that the real one lacks, and can choose the wrong order."], "structure": {"cell": {"a": 12.39, "b": 3.44, "c": 5.863, "beta": 115.76}, "sites": [["Ni", "2a", 0, 0, 0], ["V", "4i", 0.2623, 0, 0.2965], ["S", "4i", 0.1158, 0, 0.4477], ["S", "4i", 0.3655, 0, 0.0216]], "relaxed_in": "r²SCAN", "before_relaxation": {"source": "a calculated one from the Materials Project", "space_group": "C2/m", "cell": {"a": 12.141, "b": 3.233, "c": 5.844, "beta": 116}, "sites": [["Ni", "2a", 0, 0, 0], ["V", "4i", 0.2582, 0, 0.3106], ["S", "4i", 0.1083, 0, 0.4477], ["S", "4i", 0.3626, 0, 0.0185]]}}, "values": {"formation_energy_eV_per_atom": -1.021, "energy_above_hull_meV_per_atom": 10, "cohesive_energy_eV_per_atom": 4.71, "band_gap_eV": 0.0, "states_at_fermi_level_per_eV_per_atom": 0.22, "unenhanced_sommerfeld_coefficient_mJ_per_K2_per_mol_of_atoms": 0.51, "density_g_per_cm3": 4.26, "volume_Å3_per_atom": 16.07, "magnetic_order": "ferrimagnetic", "kind_of_order_is_decided_in_this_method": true, "net_moment_μB_per_formula_unit": 2.0, "dimensions_of_bonding": 3, "is_polar": false, "nearest_neighbours_Å": {"V–S": 2.34, "Ni–S": 2.38}, "neighbours": {"Ni": "6 S (2 at 2.38 and 4 at 2.44 Å) and 2 V at 2.95 Å [NiS₆ octahedron]", "V": "6 S at 2.34 to 2.53 Å, 1 Ni at 2.95 Å and 2 V at 3.06 Å [VS₆ octahedron, angles 82 to 98°]", "S1": "3 V (1 at 2.34 and 2 at 2.35 Å) and 1 Ni at 2.38 Å", "S2": "2 Ni at 2.44 Å and 3 V (1 at 2.45 and 2 at 2.53 Å)"}, "shortest_distances_of_other_pairs_Å": {"Ni–Ni": 3.44}, "lowest_mixture_of_other_formulas": [{"formula": "V3S4", "space_group": "C2/m", "share_of_atoms": 0.667, "formation_energy_eV_per_atom": -1.304, "structure_is_from": "the Materials Project"}, {"formula": "Ni3S4", "space_group": "Fd-3m", "share_of_atoms": 0.333, "formation_energy_eV_per_atom": -0.484, "structure_is_from": "the Materials Project"}], "energy_above_that_mixture_meV_per_atom": 10}, "notes_on_the_results": {"notes": ["Through its 6 S, Ni shares faces with 2 V, edges with 2 Ni, and corners with 12 V. Through its 6 S, V shares a face with 1 Ni, edges with 6 V, and corners with 6 Ni.", "It has no gap, as the valence and conduction bands overlap, by at least 0.34 eV."]}, "run_times": {"relaxation_and_ground_state": ["r²SCAN single point, 2 runs (7 atoms): 7 s (96 k-points, spin-polarised) and 12 s (432 k-points, light settings) on 4 vCPUs (AMD EPYC).", "r²SCAN single point, 31 runs (spin-polarised): from 6 s (7 atoms, 480 k-points, light settings) to 29 s (14 atoms, 448 k-points) on 16 vCPUs (AMD EPYC), summing to 5.4 min.", "r²SCAN relaxation (7 atoms, 384 k-points, spin-polarised, 7 steps): 28 s on 4 vCPUs (AMD EPYC 9R45).", "r²SCAN relaxation, 5 runs (spin-polarised): from 15 s (7 atoms, 384 k-points, 7 steps) to 32 s (14 atoms, 216 k-points, 7 steps) on 16 vCPUs (AMD EPYC), summing to 2.0 min.", "r²SCAN single point with band energies, 6 runs (7 atoms, 972 k-points, spin-polarised): from 8 s to 19 s (both of those: bands at 10 k-points) on 16 vCPUs (AMD EPYC), summing to 81 s.", "Together these used 2.4 vCPU-hours."]}}